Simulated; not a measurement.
{"formula": "LaOS", "space_group": "Cmce", "property": "surface energy and band edges", "of": {"face": "(3 1 1)", "termination": "O2S, with La4S2 at 0.76 Å beneath it as cut"}, "method": {"name": "r²SCAN on a slab, with HSE06 for the band edges that are marked so", "program": "dft", "known_error": "In our tests on ten faces, ionisation energies were on average 0.4 eV off in HSE06 and 0.8 in r²SCAN, and up to 1.1 and 1.7 too low (MgO), and seven faces' affinities 0.3 and 0.4 eV off on average, and up to 0.9 and 1.2; the surface energy is untested."}, "notes": ["The slab is bare and stoichiometric. A learned potential (PET-OMat) chose its cut and starting positions, from which r²SCAN relaxed it, with its middle held. A reconstruction may have been missed.", "The remaining notes are on the crystal's structure and ground state.", "The gap in r²SCAN is typically 20 to 30% too narrow, by our tests."], "caution": "Some of these results are doubtful; see the notes after them.", "values": {"surface_energy_J_per_m2": 0.7, "ionisation_energy_eV": 4.41, "electron_affinity_eV": 2.59, "ionisation_energy_hse06_eV": 4.76, "electron_affinity_hse06_eV": 2.27, "gap_at_face_eV": 1.83, "tensile_surface_stress_averaged_over_directions_N_per_m": 1.0, "outer_atoms_move_out_from_slab_middle_A": {"O": -0.2, "S": 0.7}}, "structure": {"cell": {"a": 13.27, "b": 5.95, "c": 5.945}, "sites": [["La", "8d", 0.1612, 0, 0], ["O", "8e", 0.25, 0.2442, 0.25], ["S", "8f", 0, 0.1247, 0.625]], "relaxed_in": "r²SCAN", "starting_structure": "a calculated one from the Materials Project", "slab": {"atoms": 72, "thickness_A": 18.3, "surface_cell": {"a": 8.41, "b": 9.39, "gamma": 77.1}}}, "ground_state": {"method": "r²SCAN", "program": "dft", "energy_above_hull_meV_per_atom": 0, "magnetic_order": "none"}, "notes_on_the_results": {"notes": ["Relaxing moves S atoms by up to 1.2 Å, so the values are of a face that has rearranged, and may no longer end as it was cut.", "The cut breaks 10.4 La–S (3.18 Å) and 5.2 La–O (2.39 to 2.43 Å) bonds per nm², for the two new faces together.", "The remaining notes are on the crystal's structure and ground state.", "The crystal's relaxation began in space group Pbcm with 24 atoms in the primitive cell, and ended within 0.03 Å of the higher symmetry of space group Cmce."]}, "run_times": {"this_property": ["The learned potential PET-OMat, first guess at the structure, which DFT may not use (12 atoms): 9 s on 4 vCPUs (Intel Xeon).", "The learned potential PET-OMat, screening and relaxations of candidate slabs, 3 runs (at most 128 atoms): from 44 s (1 face) to 7.2 min (14 faces) on 16 vCPUs (AMD EPYC), summing to 9.3 min.", "r²SCAN relaxation in a fixed cell, 6 runs (cell with vacuum): from 18 s (36 atoms, 9 k-points, 6 steps) to 46 s (48 atoms, 4 k-points, 10 steps) on 16 vCPUs (AMD EPYC), summing to 2.7 min.", "r²SCAN single point, 7 runs: from 12 s (12 atoms, 4×4×4 k-mesh) to 45 s (24 atoms, 16 k-points, cell with vacuum) on 4 vCPUs (AMD EPYC), summing to 2.8 min.", "r²SCAN single point, 5 runs (cell with vacuum): from 14 s (48 atoms, 4 k-points) to 33 s (72 atoms, 9 k-points) on 16 vCPUs (AMD EPYC), summing to 1.7 min.", "r²SCAN single point with band energies, 3 runs (cell with vacuum): from 46 s (36 atoms, 12 k-points, bands at 22 k-points) to 77 s (72 atoms, 9 k-points, bands at 17 k-points) on 16 vCPUs (AMD EPYC), summing to 3.2 min.", "r²SCAN single point with band energies (12 atoms, 36 k-points, bands at 1 k-point): 9 s on 4 vCPUs (AMD EPYC).", "HSE06 single point with band energies (12 atoms, 36 k-points, bands at 2 k-points): 16 s on 16 vCPUs (AMD EPYC).", "HSE06 single point, 3 runs (cell with vacuum): from 37 s (24 atoms, 9 k-points) to 75 s (48 atoms, 4 k-points) on 16 vCPUs (AMD EPYC), summing to 2.5 min.", "Together these used 5.4 vCPU-hours.", "These runs were for 3 cuts of its faces together."]}}